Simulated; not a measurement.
{"formula": "MnFeRh4Ga2", "space_group": "P4/mmm", "property": "magnetocrystalline anisotropy and orbital moments", "method": {"name": "r²SCAN with spin–orbit coupling, in the projected form, by second variation, summed by tetrahedra", "program": "dft", "known_error": "On 20 ferromagnetic metals in our tests, given their measured structures and orders, it had the measured easy direction for 16 and the anisotropy constant within a factor of two for 10, but another order can reverse its sign. r²SCAN has no unique form for spins that can tilt. On 60 random magnets with small cells, in the DFT code but with smearing, older PAW data and coarser k-meshes, the spin–orbit part in its multicollinear form, which we trust less, differed from the projected form's by a median of 21%, and had the other sign for 6. In the projected form, second variation came within 10% of self-consistent runs for 56 of the 58 of those that had both."}, "notes": ["The anisotropy field is 2K/M, the magnetic hardness is √(K/μ₀M²), and the bound on the energy product is for a coercivity as large as that field.", "The anisotropy is for 0 K, and includes the dipolar energy. We haven't tested the orbital moments against measurements.", "An element's sites are numbered as they come in the structure.", "The remaining notes are on the crystal's structure and ground state.", "r²SCAN can give a metal moments that are too large, or that the real one lacks, and can choose the wrong order."], "values": {"anisotropy_constant_MJ_per_m3": 0.094, "anisotropy_energy_meV_per_magnetic_atom": 0.032, "easy_axis": "c", "direction_is_clear_of_the_k_point_error": true, "anisotropy_field_T": 0.24, "magnetic_hardness_parameter": 0.35, "bound_on_the_energy_product_kJ_per_m3": 142, "spin_magnetisation_T": 0.98, "orbital_moments_μB": {"spins along c": {"Mn": 0.02, "Fe": 0.057, "Rh": 0.019, "Ga1": 0.0}, "spins along a": {"Mn": 0.021, "Fe": 0.059, "Rh": 0.019, "Ga1": 0.002}}}, "structure": {"cell": {"a": 4.244, "c": 6.006}, "sites": [["Mn", "1a", 0, 0, 0], ["Fe", "1d", 0.5, 0.5, 0.5], ["Rh", "4i", 0, 0.5, 0.2544], ["Ga", "1b", 0, 0, 0.5], ["Ga", "1c", 0.5, 0.5, 0]], "relaxed_in": "r²SCAN", "starting_structure": "a calculated one from the Open Quantum Materials Database"}, "ground_state": {"method": "r²SCAN", "program": "dft", "energy_above_hull_meV_per_atom": 0, "magnetic_order": "ferromagnetic"}, "notes_on_the_results": {"notes": ["Spin–orbit coupling is added to the collinear state by second variation. In r²SCAN the spin moments within atomic spheres are Mn 3.86, Fe 3.40, Rh 0.51, Ga2 −0.04 μB. The magnetic atoms are taken to be those of Mn and Fe.", "The easy axis is c. Spins at right angles to it, along a, cost 0.0317 meV per magnetic atom more, so K = 0.094 MJ/m³, to within about 0.034 from the k-points and how they are summed.", "In meV per magnetic atom, the energy along a less that along c is made of +0.0339 from spin–orbit coupling in second variation with smearing, −0.0020 from removing the smearing and −0.0001 from the dipolar fields between the atoms (without a sample's shape). Half the change in each element's spin–orbit energy is Mn −0.0077, Fe −0.0027, Rh +0.0518, Ga −0.0080. That splits what two elements cause together equally between them, and would add up to the first part if second order were exact.", "Orbital moments are means over a site's atoms, projected on orthogonalised (Löwdin) atomic orbitals, in second variation, and positive where parallel to the atom's spin.", "The dipolar part is summed over the spin density of the run without spin–orbit coupling. It leaves out each atom's field on itself, taking an atom to be all the points that lie nearest to it.", "In its projected form, r²SCAN sees the spin density only along the direction that is being tested, so a tilt of the spins away from that direction has no exchange field.", "The finest k-mesh has 3,456 points. The directions' energies are summed on it by tetrahedra, which have no smearing but converge more slowly with the k-mesh. The density, the spin and orbital moments and the elements' shares have a Gaussian smearing of 0.1 eV. The PAW data and the cutoff, of 561 eV, are the defaults of the DFT code."]}, "run_times": {"this_property": ["r²SCAN single point (8 atoms, 432 k-points, spin-polarised): 25 s on 4 vCPUs (Intel Xeon).", "NumPy and SciPy, dipolar sum over the spin density: 4 s on 4 vCPUs (Intel Xeon).", "r²SCAN single point with force-theorem magnetic anisotropy, continued from the converged state (8 atoms, 432 k-points, 3,456-point k-mesh for the non-self-consistent bands, spin-polarised): 3.7 min on 4 vCPUs (Intel Xeon).", "Together these used 17 vCPU-minutes."]}}